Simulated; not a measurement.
{"material": "amorphous Sb₁₂Ge₁₁Te₇₇", "family": "infrared chalcogenide glasses", "design": {"base": "Te", "second": "Ge", "second_percent": 11, "third": "Sb", "third_percent": 12, "fourth": null, "fourth_percent": 0}, "nominal_atomic_percent": {"Ge": 11.0, "Sb": 12.0, "Te": 77.0}, "method": "One cell of this glass, which learned potentials quenched from the melt and DFT then relaxed. One cell's values scatter about the glass's. The melts were cooled under a load, which was chosen to bring six trial glasses near their measured densities. So fast a quench leaves more disorder than a real glass has, and the composition may really crystallise or unmix. VASP then calculated the cells in r²SCAN+rVV10 at one k-point, without spin. A cell counts as relaxed if no force is over 0.15 eV/Å. A learned potential proposes how the ions follow a strain or a field, and directions in which it slides are pinned. That can leave one cell's modulus a fifth too high. The moduli are Voigt's averages, an upper bound. Neighbours are counted within 0.4 Å of the sum of their covalent radii but not across four-membered rings, and their means are over the atoms. The mean bond length averages each kind of bond's median. The formation energy is from the elements' crystals and molecules, whose runs had their own cutoff and k-meshes, with no correction. The electrons' responses are plain r²SCAN's. The spectrum is of independent electrons on a finer mesh, with the empty bands raised by HSE06's shift. Tauc's line is fitted where α is 100,000 to 400,000 per cm. The index is at 1550 nm, from that spectrum alone. The index leaves out the defects' absorption, below the Tauc gap or under 0.25 eV in r²SCAN. A nearly gapless cell's index can be a fifth from the others'.", "check_against_measurements": {"summary": "Against measurements on chalcogenide films and glasses, this method's mean error, and its root-mean-square error in a change, were: density 3% low and 4% (32 cases, and 1 with no value); Young's modulus 14% low and 20% (32 cases); index 7% high and 11% (18 cases); dielectric constant κ 4% high and 24% (8 cases, and 2 with no value); Tauc gap 22% low and 29% (27 cases). Over amorphous materials of all sorts, they were 1% high and 2% for 50 bond lengths, and 1% high and 13% for 53 coordination numbers. Between like materials the Tauc gap did no better than predicting no change. There were too few cases to judge dielectric constant κ. No formation energy or thermal conductivity was compared.", "properties": {"density": {"bar": "met", "least_change_taken_as_resolved": "10%"}, "Young's modulus": {"bar": "missed, with an error in a change of 20%, against a bar of 13% and 44% for predicting no change", "least_change_taken_as_resolved": "22%"}, "refractive index": {"bar": "missed, with an error in a change of 11%, against a bar of 3.5% and 22% for predicting no change", "least_change_taken_as_resolved": "13%"}, "mean bond length": {"bar": "missed, with an error in a change of 2.7% among films, against a bar of 2% and 22% for predicting no change", "least_change_taken_as_resolved": "4%"}, "mean coordination number": {"bar": "missed, with an error in a change of 13% (15% among films), against a bar of 10% and 69% for predicting no change", "least_change_taken_as_resolved": "17%"}}, "failed": {"Tauc gap, between like materials": "an error in a change of 29%, against a bar of 9% and 24% for predicting no change"}}, "atoms_in_the_cell": {"Ge": 11, "Sb": 12, "Te": 77}, "density_g_per_cm3": 5.67, "youngs_modulus_gpa": 19.925, "mean_coordination": 2.4, "mean_bond_length_angstrom": 2.774, "formation_energy_ev_per_atom": 0.06, "refractive_index": 4.91, "tauc_gap_ev": 0.434, "bulk_modulus_gpa": 16.234, "shear_modulus_gpa": 7.691, "hse06_gap_between_levels_at_gamma_ev": 0.369, "failures": ["It gave no response to a field. Its gap in r²SCAN is under 0.25 eV, which is too narrow for a finite field."], "structure_from_the_learned_potential": {"cubic_cell_side_angstrom": 15.086, "positions_angstrom": {"Ge": [[9.306, 0.545, 9.741], [13.256, 0.093, 13.077], [14.531, 13.115, 13.933], [1.625, 1.036, 6.824], [6.677, 11.079, 6.183], [12.804, 14.341, 9.415], [10.706, 4.567, 7.087], [11.563, 6.256, 3.721], [7.2, 12.612, 10.135], [9.881, 14.373, 11.769], [4.343, 1.958, 14.186]], "Sb": [[2.02, 10.272, 12.826], [3.676, 11.716, 3.926], [3.573, 13.607, 13.961], [3.012, 1.93, 10.489], [5.574, 8.688, 0.127], [6.589, 14.787, 5.433], [8.374, 11.596, 2.794], [7.678, 8.572, 11.769], [14.332, 3.599, 5.801], [10.39, 5.522, 13.884], [13.922, 10.828, 1.629], [5.974, 4.882, 11.665]], "Te": [[6.537, 2.297, 0.418], [11.06, 0.388, 7.817], [11.779, 7.723, 15.075], [3.279, 5.234, 1.674], [5.081, 14.471, 2.944], [6.592, 5.267, 5.644], [2.355, 9.055, 3.893], [1.273, 9.205, 1.247], [0.308, 3.135, 3.023], [4.506, 12.37, 6.771], [8.315, 6.407, 10.151], [10.773, 1.044, 13.445], [12.679, 4.136, 12.881], [2.835, 4.616, 4.37], [14.585, 2.031, 14.429], [3.465, 4.13, 13.135], [9.53, 3.023, 10.433], [7.86, 13.032, 12.637], [1.265, 7.435, 7.319], [13.762, 10.626, 13.711], [4.885, 0.397, 12.075], [1.199, 13.069, 4.578], [6.358, 9.848, 3.94], [2.531, 0.788, 0.538], [11.714, 12.671, 11.108], [7.967, 5.048, 2.033], [1.373, 13.375, 12.116], [2.908, 7.527, 13.391], [4.805, 11.612, 9.907], [14.408, 13.05, 7.821], [6.119, 12.875, 0.87], [12.055, 7.954, 11.199], [13.256, 1.739, 1.731], [1.842, 9.446, 10.087], [3.793, 8.527, 6.749], [12.457, 9.37, 8.872], [0.152, 13.339, 1.373], [7.334, 9.26, 7.905], [8.423, 3.579, 7.902], [10.733, 14.964, 3.95], [7.769, 2.817, 13.006], [4.259, 7.447, 10.944], [9.717, 14.167, 1.475], [9.069, 10.968, 9.215], [14.202, 0.552, 6.144], [14.692, 10.482, 4.721], [0.763, 4.94, 10.802], [8.447, 1.499, 4.224], [2.704, 0.592, 4.502], [12.192, 11.699, 5.441], [5.273, 6.997, 2.465], [8.196, 9.861, 0.471], [0.415, 6.324, 4.852], [4.838, 5.997, 7.701], [1.718, 3.553, 7.389], [6.959, 14.937, 8.925], [12.668, 3.51, 8.532], [5.316, 2.923, 4.848], [2.771, 14.788, 8.721], [10.255, 7.126, 7.309], [13.371, 6.333, 1.842], [3.574, 11.224, 0.952], [5.276, 3.212, 9.294], [13.944, 5.967, 9.065], [14.154, 1.034, 10.762], [7.207, 6.737, 13.903], [14.827, 5.963, 13.151], [12.545, 7.563, 5.749], [4.827, 11.057, 12.69], [14.479, 11.018, 9.951], [10.288, 3.829, 1.065], [11.24, 3.814, 4.605], [11.371, 12.383, 0.178], [9.215, 7.28, 3.277], [10.797, 10.146, 3.547], [10.29, 9.457, 12.697], [8.597, 12.813, 5.764]]}}, "structure_relaxed_by_dft": {"cubic_cell_side_angstrom": 15.24, "positions_angstrom": {"Ge": [[9.462, 0.656, 9.918], [13.381, 0.0, 13.155], [14.821, 13.239, 13.942], [1.676, 1.058, 6.953], [6.87, 11.332, 6.36], [12.995, 14.547, 9.521], [10.759, 4.662, 7.171], [11.583, 6.267, 3.722], [7.272, 12.938, 10.281], [9.971, 14.626, 11.964], [4.382, 1.913, 14.449]], "Sb": [[2.091, 10.307, 12.924], [3.51, 11.55, 4.056], [3.51, 13.61, 14.078], [2.972, 1.872, 10.858], [5.73, 8.696, 0.162], [6.682, 15.064, 5.64], [8.476, 11.677, 2.827], [7.652, 8.624, 11.949], [14.512, 3.687, 5.767], [10.583, 5.496, 13.99], [14.009, 10.961, 1.513], [5.86, 4.872, 11.761]], "Te": [[6.651, 2.076, 0.447], [11.182, 0.388, 7.972], [11.886, 7.736, 15.215], [3.511, 5.315, 1.722], [4.993, 14.373, 3.342], [6.851, 5.155, 5.417], [2.078, 8.96, 3.561], [0.961, 9.132, 1.025], [0.393, 3.138, 3.063], [4.864, 12.772, 7.168], [8.153, 6.498, 10.192], [10.947, 1.158, 13.596], [13.008, 4.087, 13.065], [2.931, 4.715, 4.383], [14.835, 2.057, 14.553], [3.481, 4.096, 13.402], [9.552, 3.165, 10.559], [7.959, 13.213, 12.826], [1.456, 7.442, 7.322], [13.834, 10.808, 13.801], [4.928, 0.299, 12.364], [1.077, 13.06, 4.499], [6.506, 10.043, 4.119], [2.453, 0.84, 0.587], [11.951, 12.992, 11.377], [8.007, 5.093, 1.859], [1.426, 13.421, 12.051], [2.943, 7.593, 13.565], [4.895, 11.882, 9.967], [14.522, 13.228, 7.836], [6.0, 12.988, 0.88], [12.026, 7.862, 11.15], [13.543, 1.712, 1.722], [1.697, 9.48, 10.206], [3.922, 8.474, 6.555], [12.552, 9.468, 8.966], [0.317, 13.355, 1.219], [7.67, 9.588, 8.126], [8.452, 3.66, 8.004], [10.655, 0.072, 3.666], [7.856, 2.594, 13.165], [4.429, 7.433, 11.211], [9.623, 14.354, 1.226], [9.257, 11.456, 9.376], [14.402, 0.505, 6.348], [14.721, 10.555, 4.741], [0.866, 5.094, 10.881], [8.396, 1.57, 4.135], [2.688, 0.575, 4.559], [12.246, 11.802, 5.494], [5.434, 7.144, 2.561], [8.367, 9.702, 0.702], [0.363, 6.357, 4.911], [5.794, 6.662, 7.54], [1.708, 3.618, 7.368], [7.078, 0.053, 9.111], [12.797, 3.698, 8.609], [5.187, 2.898, 5.105], [2.774, 14.991, 8.881], [10.267, 7.233, 7.239], [13.408, 6.365, 1.883], [3.845, 11.22, 1.219], [4.87, 3.396, 9.47], [14.157, 6.116, 9.17], [14.306, 1.08, 10.898], [7.465, 6.734, 14.094], [15.054, 6.027, 13.252], [12.554, 7.657, 5.703], [4.9, 11.215, 12.88], [14.571, 11.044, 10.089], [10.391, 3.883, 1.045], [11.302, 3.841, 4.699], [11.265, 12.449, 0.214], [9.218, 7.289, 3.222], [10.875, 10.236, 3.568], [10.358, 9.396, 12.721], [8.74, 13.076, 5.8]]}}, "run_times": ["melt and quench on a learned NEP in LAMMPS, and an anneal on PET-MAD-S 1.6, 6 runs (100 atoms): 960 to 1,008 s each on 4 vCPUs (AMD EPYC).", "r²SCAN+rVV10 relaxation in VASP, 6 runs (100 atoms): 804 to 2,052 s each on 16 vCPUs (AMD EPYC, Intel Xeon).", "r²SCAN response to a field in VASP, with no result, 3 runs: 73 to 125 s each on 16 vCPUs (AMD EPYC, Intel Xeon).", "r²SCAN+rVV10 elastic constants in VASP, 6 runs (100 atoms): 898 to 2,511 s each on 16 vCPUs (AMD EPYC, Intel Xeon).", "HSE06 levels in VASP, 4 runs (100 atoms): 205 to 276 s each on 16 vCPUs (AMD EPYC, Intel Xeon).", "r²SCAN optical spectrum in VASP, 4 runs (100 atoms): 621 to 1,016 s each on 16 vCPUs (AMD EPYC, Intel Xeon).", "r²SCAN response to a field in VASP (100 atoms): 3,519 s on 16 vCPUs (AMD EPYC).", "r²SCAN+rVV10 force constants in VASP (100 atoms): 624 s on 16 vCPUs (AMD EPYC)."]}